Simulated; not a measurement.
{"material": "amorphous Hf₀.₅Sc₀.₅O₁.₂₇N₀.₃₂ on GaN", "family": "amorphous insulators on GaN and silicon carbide", "design": {"channel": "GaN", "host": "Sc", "guest": "Hf", "share": 0.5, "nitrogen": 0.2}, "what": "band alignment of amorphous Hf₀.₅Sc₀.₅O₁.₂₇N₀.₃₂ on GaN(0001)", "method": "The line-up is the mean of 10 stacks in r²SCAN, and the insulator's edges are the median of 6 vibrating cells in dielectric-dependent PBE0. All were quenched with the learned potential PET-MAD. The channel's edges are HSE06's, with spin–orbit coupling. The code is our DFT code, but for the channel's lattice and spin–orbit shift and the permittivity, which are VASP's. The interfaces are abrupt, with no interlayer. A stack has a gap if r²SCAN gives it over 0.3 eV at its one k-point. The others are averaged in, and the barriers are unsound if they are the majority. The optical permittivity is from r²SCAN in VASP.", "check_against_measurements": {"summary": "Barriers for holes were compared with 18 photoemission values from three groups, mostly of simple oxides on GaN. A change of insulator within one group's values was 0.63 eV off, against 1.03 eV for predicting no change, but among the metal oxides alone it was hardly better than predicting no change. Barriers for electrons failed the same check (1.6 eV off, no better than no change), and oxynitrides, the interface's own dipole and the other properties are unchecked.", "properties": {"barrier for holes": {"bar": "missed, with an error in a change of 0.63 eV, where 0.5 was allowed and predicting no change gives 1.03", "least_change_taken_as_resolved": "0.65 eV"}}, "failed": {"barrier for electrons": "an error in a change of 1.63 eV, against a bar of 0.50 and 1.60 for predicting no change"}}, "known_limit": "Against 12 measured cases on GaN and SiC, ten of this method's conduction edges were within about 0.8 eV, as often high as low. MgO's was about 3 eV too low, and that of an oxide of Al and Ti 1.5 eV too high. So a change in the barrier for electrons between insulators was no better than predicting none.", "caveats": ["By our own rule, a cell is partly crystallised if its cations' strongest Bragg peak is over half a perfect crystal's. Glassy ones have 0.15 to 0.4 of it, and some lie between.", "The hybrid's gaps of these glasses can miss those of real films by about 2 eV either way. Silica's is 9.9 eV against a measured 8.9 (Afanas'ev and Stesmans, 2000), and MgO's barriers on GaN are 2.3 eV for holes and 0.1 for electrons, against a measured 1.2 and 2.8 (Supardan and colleagues, 2019)."], "against_photoemission": "This very pair wasn't compared. In the check's HfO₂ on GaN, the barrier for holes is 0.31 eV above the median of 2 series of measurements (whose values span 1.3 eV). Nitrogen moves the valence edge, and this design may miss by another amount.", "percent_of_stacks_with_a_gap": 100.0, "channel_gap_ev": 3.154, "values": {"electron_barrier_ev": 1.14, "hole_barrier_ev": 0.421, "insulator_gap_ev": 4.716, "density_g_cm3": 6.715, "optical_permittivity": 4.624}, "standard_errors_of_sampling": {"electron_barrier_ev": 0.092, "hole_barrier_ev": 0.074, "insulator_gap_ev": 0.063, "density_g_cm3": 0.029, "optical_permittivity": 0.014}, "partly_crystallised_but_counted_with_the_rest": {"stacks": "1 of 10", "cells_of_the_glass": "0 of 6"}, "definitions": "The barrier for holes is the channel's valence edge less the insulator's, and that for electrons is the insulator's conduction edge less the channel's. By our own rule, the glass's valence edge passes over one filled level for every 20 anions, which in oxides usually puts it 0.2 to 0.7 eV under the highest, and with nitrogen can put it further. Its conduction edge passes over up to as many empty levels that are spread over fewer than ten atoms.", "run_times": ["r²SCAN and HSE06 on the channel's crystal in our DFT code (4 atoms): 11 s on 16 vCPUs (Intel Xeon).", "melt, quench and vibrations of the glass with PET-MAD, 6 runs (104 atoms): 1,824 to 4,767 s each on 4 vCPUs (AMD EPYC).", "r²SCAN relaxation of the glass in our DFT code, 6 runs (104 atoms): 201 to 849 s each on 16 vCPUs (AMD EPYC, Intel Xeon).", "levels of the glass in our DFT code, once with HSE06 and twice with dielectric-dependent PBE0, 6 runs (104 atoms): 426 to 971 s each on 16 vCPUs (AMD EPYC, Intel Xeon).", "melt and quench of the insulator on the channel with PET-MAD, 10 runs (285 atoms): 771 to 1,840 s each on 16 vCPUs (AMD EPYC, Intel Xeon).", "r²SCAN relaxation of the stack in our DFT code, 10 runs (375 atoms): 482 to 1,210 s each on 16 vCPUs (AMD EPYC, Intel Xeon)."]}